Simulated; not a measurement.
{"formula": "Y3ScCu2", "space_group": "Pmc2_1", "property": "relaxed structure and formation energy", "method": {"name": "r²SCAN", "program": "dft", "known_error": "On alloys and other crystals with few anions or none in our tests, it missed measured formation enthalpies by 0.05 eV per atom and volumes by 1.5% on average. Its competing phases and elements may have used any of our builds. Put on one zero, their energies agreed within 0.13 meV per atom in nine of ten, but about one magnetic run in fifty ended in another state."}, "notes": ["A learned potential took the relaxation's first steps, and DFT finished it. No distortion of lower symmetry was looked for, except any that an order of spins or orbitals brings, so the crystal may be unstable against one.", "The hull is built from a list of measured and predicted phases of these elements, in the same method. Most of those were relaxed by a learned potential and then loosely by DFT, which in a few left the potential's cell as it was.", "In our tests the cohesive energies of 22 transition metals missed by 0.4 eV per atom on average, and a compound carries its elements' errors in proportion.", "The states at the Fermi level are averaged over about 0.1 eV.", "A label such as Y1 counts that element's sites, in the structure's order.", "The formation energy is relative to hcp Y (ferromagnetic in r²SCAN, unlike the real metal; the moments lower that metal by about 40 meV per Y atom), hcp Sc (ferromagnetic in r²SCAN, unlike the real metal; the moments lower that metal by about 40 meV per Sc atom) and fcc Cu.", "Our list of phases has no other structure of this formula, so none was compared.", "r²SCAN can give a metal moments that are too large, or that the real one lacks, and can choose the wrong order."], "structure": {"cell": {"a": 3.596, "b": 9.483, "c": 8.544}, "sites": [["Y", "2a", 0, 0.0753, 0], ["Y", "2a", 0, 0.2873, 0.3351], ["Y", "2b", 0.5, 0.2246, 0.673], ["Sc", "2b", 0.5, 0.4335, 0.0054], ["Cu", "2a", 0, 0.44, 0.7206], ["Cu", "2b", 0.5, 0.0666, 0.2819]], "relaxed_in": "r²SCAN", "before_relaxation": {"source": "a calculated one from the Alexandria database", "space_group": "Pmc2_1", "cell": {"a": 3.59, "b": 9.511, "c": 8.568}, "sites": [["Y", "2a", 0, 0.0805, 0], ["Y", "2a", 0, 0.2879, 0.3363], ["Y", "2b", 0.5, 0.2229, 0.6751], ["Sc", "2b", 0.5, 0.4303, 0.0076], ["Cu", "2a", 0, 0.4404, 0.7213], ["Cu", "2b", 0.5, 0.0664, 0.2826]]}}, "values": {"formation_energy_eV_per_atom": -0.088, "energy_above_hull_meV_per_atom": 84, "cohesive_energy_eV_per_atom": 4.12, "band_gap_eV": 0.0, "states_at_fermi_level_per_eV_per_atom": 0.71, "unenhanced_sommerfeld_coefficient_mJ_per_K2_per_mol_of_atoms": 1.67, "density_g_per_cm3": 5.0, "volume_Å3_per_atom": 24.28, "magnetic_order": "antiferromagnetic", "kind_of_order_is_decided_in_this_method": true, "net_moment_μB_per_formula_unit": 0.0, "dimensions_of_bonding": 3, "is_polar": true, "nearest_neighbours_Å": {"Y–Cu": 2.75, "Sc–Cu": 2.84}, "neighbours": {"Y1": "4 Cu (2 at 2.92 and 2 at 3.01 Å) and 8 Y at 3.50 to 3.72 Å", "Y2": "3 Cu (1 at 2.77 and 2 at 2.80 Å), 5 Y (2 at 3.45, 1 at 3.50 and 2 at 3.60 Å) and 4 Sc (2 at 3.52 and 2 at 3.62 Å) [1 more Cu at 3.60 Å]", "Y3": "3 Cu (2 at 2.75 and 1 at 2.91 Å), 8 Y at 3.45 to 3.68 Å and 2 Sc at 3.46 and 3.54 Å [1 more Cu at 3.66 Å]", "Sc": "4 Cu (2 at 2.84 and 2 at 3.03 Å), 6 Y at 3.46 to 3.62 Å and 2 Sc at 3.60 Å", "Cu1": "3 Y (2 at 2.75 and 1 at 2.77 Å) and 4 Sc (2 at 2.84 and 2 at 3.03 Å)", "Cu2": "7 Y at 2.80 to 3.01 Å"}, "shortest_distances_of_other_pairs_Å": {"Cu–Cu": 3.6}, "lowest_mixture_of_other_formulas": [{"formula": "YCu", "space_group": "Pnma", "share_of_atoms": 0.5, "formation_energy_eV_per_atom": -0.242, "structure_is_from": "the Materials Project"}, {"formula": "Sc2Cu", "space_group": "Pnma", "share_of_atoms": 0.25, "formation_energy_eV_per_atom": -0.205, "structure_is_by_analogy": true}, {"formula": "Y", "share_of_atoms": 0.25}], "energy_above_that_mixture_meV_per_atom": 84}, "run_times": {"relaxation_and_ground_state": ["The learned potential PET-MAD, first guess at the structure, which DFT may not use (12 atoms): 11 s on 4 vCPUs (Intel Xeon).", "r²SCAN single point, 6 runs (12 atoms): from 48 s (126 k-points, light settings) to 3.6 min (120 k-points, spin-polarised, light settings) on 4 vCPUs (Intel Xeon), summing to 15 min.", "r²SCAN single point, 19 runs (spin-polarised): from 15 s (12 atoms, 144 k-points, light settings) to 7.1 min (48 atoms, 40 k-points, light settings) on 16 vCPUs, summing to 43 min.", "r²SCAN relaxation, 6 runs (spin-polarised): from 78 s (12 atoms, 144 k-points, 5 steps) to 4.2 min (24 atoms, 72 k-points, 5 steps) on 16 vCPUs, summing to 16 min.", "r²SCAN single point with band energies (24 atoms, 160 k-points, bands at 110 k-points, spin-polarised): 4.7 min on 16 vCPUs (Intel Xeon).", "Together these used 18 vCPU-hours."]}}